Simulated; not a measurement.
{"material": "amorphous SiO₂/largely crystalline HfO₂ with an oxide layer of 75% Ba and 25% Sc", "family": "dipole layers between amorphous silica and largely crystalline hafnia", "design": {"dopant": "Ba", "codopant": "Sc", "share": 25}, "added_cations_1e14_per_cm2": {"Ba": 5.44, "Sc": 1.81}, "method": "Learned potentials made this structure. NEP89 quenched the two films, and PET-MAD relaxed them, and then, with every mass set to 25 u, melted the middle of the stack at 5000 K, held it at 3200 K for 4.5 ps, cooled it to 1400 K in 9 ps and then to 100 K, and relaxed it. r²SCAN at 500 eV (PAW, Γ point, dipole correction) then relaxed it for up to 12 steps, towards 0.12 eV/Å. Atoms tagged 0 stayed where the potentials put them, and those tagged 2 moved as one body. The undoped stacks' and crystalline oxides' values were calculated beforehand in the DFT code, with the same PAW files. A threshold shift is the vacuum step of a blank, which is the same stack with a layer of HfO₂, less this stack's.", "check_against_measurements": "This method missed its check: for six elements, differences between mean shifts were 0.32 V off, where 0.25 was allowed and predicting no change gives 0.44. That supports a large change's direction, and not its size. The other quantities are unchecked. No measured shift was compared for Ba. Measured with Sc alone, in other stacks: −0.05 V for a whole film of its oxide, with fixed charge taken out (Adachi et al., ECS Transactions 11(4), 157, 2007).", "limits": "There is no silicon channel, gate metal or fixed charge, and the layer was put at the interface by hand. The potentials have no explicit long-range electrostatics. PET-MAD's energies favour large dipoles more than r²SCAN's do, so it probably exaggerates differences between layers. The slab's free faces can set its gap. The melt's height is fixed by an assumed volume for each oxide, which the added thickness mostly repeats.", "note": "This is one small glass. Its step scatters from glass to glass by 0.6 to 1.2 V, depending on the layer, so only the mean of many is a prediction. A state's shares are as the DFT code divides it among the atoms, and another division would give other shares.", "zero_of_the_shifts": "The blank only adds HfO₂ to HfO₂, which should shift nothing, yet its vacuum step lies 0.26 ± 0.05 V from that of the stack with no layer, for an unknown cause. So the zero of these shifts is unsure by about that much, and those from the blank were mostly more negative than the measured ones.", "threshold_shift_of_all_cells_V": {"mean": -1.13, "standard_error": 0.088, "cells": 126, "mean_from_the_stack_with_no_layer": -0.873}, "r2SCAN": {"vacuum_step_hafnia_less_silica_eV": -1.894, "slab_gap_eV": 3.16, "highest_filled_state_shares": {"Si": 0.04, "O": 0.94, "Hf": 0.0, "Ba": 0.03, "Sc": 0.0}, "lowest_empty_state_shares": {"Si": 0.02, "O": 0.52, "Hf": 0.24, "Ba": 0.22, "Sc": 0.01}, "threshold_shift_V": -0.039, "largest_force_left_eV_per_angstrom": 0.078, "dopants": {"Ba": {"effective_coordination_number": 4.51, "oxygen_bond_angstrom": 2.65, "share_of_its_oxygens_on_Si": 0.6, "share_of_its_oxygens_on_Hf": 0.4}, "Sc": {"effective_coordination_number": 4.55, "oxygen_bond_angstrom": 2.069, "share_of_its_oxygens_on_Si": 0.09, "share_of_its_oxygens_on_Hf": 0.73}}, "Si_O_Si_bridges": 45, "oxygens_on_one_Si": 7, "O_O_bonds": 0}, "structure_from_the_learned_potentials": {"cell_angstrom": [10.5, 10.5, 29.0], "elements": "Si O O O O Si Si O O O Si O Si O O Si Si O Si Si O O O O O O O Si O O Si O O O O O O O Si O Si Si O O Si O Si O O O O Si O O O O Si O O O Si O O Si O O Si O O Si Si Si O Hf Hf O O O O O O O O Hf O Hf O O O O O Hf O Hf O Hf O O O O O Hf Hf O O Hf Hf O O O O O Hf Hf O O O O Hf Hf O O O O Hf Hf O O O O Hf Hf O O Hf Hf O Hf Hf O O O Hf O Ba Ba Sc O O Ba O O Sc O Ba O O Ba O O Ba", "tags": "00000101101101110010101010110010110000110110010101101101111000011010010022122212111111222121212112212111221211122211112212211211122222211221221111111111111111111", "positions_angstrom": [[2.89, 8.423, 5.585], [7.888, 6.806, 5.933], [8.286, 2.009, 6.912], [9.665, 8.575, 5.437], [4.387, 8.602, 5.01], [9.573, 4.78, 13.908], [6.776, 9.222, 8.467], [4.046, 3.236, 9.784], [3.476, 0.646, 9.995], [8.072, 8.752, 7.603], [9.493, 10.053, 12.15], [0.45, 6.354, 10.062], [1.938, 3.24, 6.652], [8.356, 1.788, 10.339], [6.936, 7.592, 12.19], [9.564, 5.684, 9.61], [1.843, 8.073, 8.126], [3.144, 2.26, 6.173], [8.496, 7.162, 11.99], [1.388, 6.0, 6.127], [5.874, 1.786, 10.541], [4.971, 0.527, 5.42], [3.732, 6.972, 14.207], [1.742, 9.541, 5.228], [9.644, 4.184, 10.216], [8.966, 5.626, 8.122], [8.469, 6.475, 10.52], [0.228, 3.528, 11.25], [0.643, 9.047, 7.585], [0.4, 2.81, 6.348], [9.804, 1.189, 9.944], [2.182, 4.626, 5.889], [4.45, 7.916, 11.749], [1.723, 4.035, 10.91], [7.006, 9.18, 5.175], [5.868, 2.868, 5.864], [1.496, 6.551, 7.658], [10.315, 5.756, 5.83], [3.871, 6.611, 12.631], [6.212, 8.129, 9.617], [8.16, 8.385, 6.008], [7.082, 0.673, 10.797], [10.264, 3.854, 12.761], [10.125, 0.452, 5.957], [8.85, 5.644, 6.498], [0.359, 1.974, 10.928], [0.329, 9.528, 6.047], [2.18, 8.107, 9.711], [4.987, 1.571, 7.924], [5.909, 10.015, 11.443], [2.325, 6.65, 11.976], [9.874, 1.693, 6.929], [10.031, 10.199, 10.585], [7.297, 10.423, 9.344], [2.157, 7.042, 5.15], [8.023, 0.262, 12.206], [5.882, 8.448, 11.197], [3.056, 5.634, 9.607], [9.431, 8.411, 12.241], [5.635, 9.435, 7.34], [4.702, 1.822, 6.331], [6.578, 3.609, 8.226], [3.113, 8.473, 7.202], [2.016, 6.614, 10.393], [0.002, 0.01, 13.279], [1.97, 3.516, 8.237], [2.69, 4.04, 9.585], [10.328, 1.296, 8.414], [8.047, 4.34, 6.034], [4.562, 1.667, 9.503], [7.188, 3.207, 6.756], [5.518, 9.542, 5.726], [3.501, 2.12, 22.162], [0.001, 0.649, 23.556], [1.722, 7.474, 18.531], [6.997, 2.119, 22.167], [5.246, 4.607, 23.932], [5.252, 7.048, 23.983], [1.715, 0.759, 20.243], [5.253, 9.856, 23.928], [8.816, 6.022, 20.081], [9.125, 2.462, 16.492], [10.438, 8.651, 18.279], [3.479, 10.194, 19.816], [8.92, 6.08, 13.118], [10.495, 4.879, 19.863], [10.498, 4.647, 21.975], [10.495, 7.37, 22.17], [0.006, 9.898, 21.971], [8.796, 8.704, 20.321], [1.754, 9.853, 23.926], [5.26, 7.796, 18.382], [3.498, 4.648, 21.977], [3.372, 4.815, 19.838], [10.499, 2.122, 22.169], [7.174, 4.756, 19.843], [7.11, 8.926, 18.305], [3.499, 7.368, 22.173], [8.747, 4.607, 23.931], [6.972, 1.346, 18.186], [7.003, 7.366, 22.164], [9.34, 4.683, 16.744], [8.648, 7.421, 18.568], [1.728, 8.731, 20.26], [1.753, 1.795, 23.979], [3.502, 0.649, 23.554], [1.677, 2.151, 18.808], [8.745, 7.051, 23.99], [8.804, 3.417, 20.313], [5.201, 8.782, 20.248], [8.756, 0.712, 19.983], [3.505, 9.893, 21.972], [6.999, 5.9, 23.559], [8.747, 3.237, 22.458], [5.271, 3.837, 20.024], [3.378, 8.892, 18.21], [10.432, 6.064, 18.12], [7.841, 4.051, 18.075], [6.998, 0.651, 23.558], [8.749, 8.487, 22.455], [1.703, 3.49, 20.376], [1.747, 4.603, 23.931], [8.753, 9.86, 23.923], [5.177, 0.82, 19.932], [8.821, 2.163, 18.475], [1.748, 8.484, 22.455], [2.017, 7.257, 16.56], [8.336, 6.463, 16.735], [2.688, 9.877, 14.801], [5.247, 1.8, 23.985], [5.248, 3.239, 22.457], [5.252, 8.485, 22.456], [1.743, 7.045, 23.985], [7.0, 9.896, 21.974], [10.494, 5.899, 23.561], [6.937, 10.29, 19.798], [1.676, 6.015, 20.006], [1.75, 3.237, 22.455], [3.496, 5.898, 23.562], [0.098, 3.567, 18.272], [8.747, 1.8, 23.984], [7.0, 4.644, 21.976], [10.459, 10.019, 19.854], [5.177, 3.026, 16.456], [2.483, 10.126, 11.975], [6.425, 4.378, 10.4], [4.969, 2.33, 18.247], [3.274, 1.104, 18.208], [3.076, 3.663, 18.245], [6.993, 1.905, 15.351], [8.285, 4.277, 14.765], [3.796, 6.353, 18.664], [3.43, 8.376, 15.703], [4.794, 5.336, 12.496], [2.78, 4.888, 15.868], [6.618, 6.428, 18.953], [0.111, 0.929, 18.24], [6.487, 6.303, 14.818], [5.26, 7.83, 16.408], [0.159, 5.01, 15.097], [0.47, 10.217, 15.752]]}, "structure_after_r2SCAN": {"cell_angstrom": [10.5, 10.5, 29.0], "elements": "Si O O O O Si Si O O O Si O Si O O Si Si O Si Si O O O O O O O Si O O Si O O O O O O O Si O Si Si O O Si O Si O O O O Si O O O O Si O O O Si O O Si O O Si O O Si Si Si O Hf Hf O O O O O O O O Hf O Hf O O O O O Hf O Hf O Hf O O O O O Hf Hf O O Hf Hf O O O O O Hf Hf O O O O Hf Hf O O O O Hf Hf O O O O Hf Hf O O Hf Hf O Hf Hf O O O Hf O Ba Ba Sc O O Ba O O Sc O Ba O O Ba O O Ba", "tags": "00000101101101110010101010110010110000110110010101101101111000011010010022122212111111222121212112212111221211122211112212211211122222211221221111111111111111111", "positions_angstrom": [[2.89, 8.423, 5.585], [7.888, 6.806, 5.933], [8.286, 2.009, 6.912], [9.665, 8.575, 5.437], [4.387, 8.602, 5.01], [9.579, 4.73, 13.734], [6.776, 9.222, 8.467], [4.104, 3.287, 9.737], [3.455, 0.722, 9.992], [8.072, 8.752, 7.603], [9.443, 10.065, 12.109], [0.46, 6.349, 10.073], [1.938, 3.24, 6.652], [8.347, 1.796, 10.346], [6.923, 7.57, 12.145], [9.59, 5.682, 9.586], [1.843, 8.073, 8.126], [3.144, 2.26, 6.173], [8.488, 7.169, 11.934], [1.388, 6.0, 6.127], [5.863, 1.804, 10.569], [4.971, 0.527, 5.42], [3.792, 6.887, 14.102], [1.742, 9.541, 5.228], [9.698, 4.157, 10.115], [8.966, 5.626, 8.122], [8.487, 6.491, 10.466], [0.271, 3.478, 11.139], [0.643, 9.047, 7.585], [0.4, 2.81, 6.348], [9.776, 1.17, 9.919], [2.182, 4.626, 5.889], [4.441, 7.875, 11.659], [1.773, 3.998, 10.884], [7.006, 9.18, 5.175], [5.868, 2.868, 5.864], [1.496, 6.551, 7.658], [10.315, 5.756, 5.83], [3.892, 6.562, 12.527], [6.233, 8.113, 9.588], [8.16, 8.385, 6.008], [7.056, 0.677, 10.781], [10.259, 3.772, 12.633], [10.125, 0.452, 5.957], [8.85, 5.644, 6.498], [0.394, 1.92, 10.851], [0.329, 9.528, 6.047], [2.175, 8.113, 9.708], [4.987, 1.571, 7.924], [5.894, 9.994, 11.398], [2.326, 6.607, 11.946], [9.874, 1.693, 6.929], [9.927, 10.163, 10.53], [7.264, 10.455, 9.317], [2.157, 7.042, 5.15], [7.974, 0.28, 12.208], [5.875, 8.428, 11.154], [3.067, 5.65, 9.571], [9.383, 8.432, 12.262], [5.635, 9.435, 7.34], [4.702, 1.822, 6.331], [6.578, 3.609, 8.226], [3.113, 8.473, 7.202], [2.025, 6.612, 10.367], [-0.014, 0.081, 13.17], [1.97, 3.516, 8.237], [2.73, 4.054, 9.555], [10.328, 1.296, 8.414], [8.047, 4.34, 6.034], [4.569, 1.704, 9.497], [7.188, 3.207, 6.756], [5.518, 9.542, 5.726], [3.514, 2.051, 21.841], [0.013, 0.581, 23.234], [1.724, 7.386, 18.238], [7.009, 2.051, 21.845], [5.259, 4.538, 23.61], [5.264, 6.98, 23.661], [1.732, 0.7, 19.933], [5.265, 9.788, 23.607], [8.822, 5.938, 19.787], [9.156, 2.354, 16.204], [10.447, 8.588, 17.975], [3.484, 10.133, 19.492], [8.935, 6.045, 12.996], [10.513, 4.804, 19.568], [10.51, 4.579, 21.653], [10.508, 7.302, 21.848], [0.019, 9.83, 21.649], [8.822, 8.632, 20.019], [1.766, 9.785, 23.604], [5.283, 7.728, 18.1], [3.511, 4.58, 21.655], [3.394, 4.731, 19.513], [10.512, 2.054, 21.847], [7.182, 4.681, 19.531], [7.141, 8.855, 18.019], [3.512, 7.3, 21.851], [8.76, 4.538, 23.609], [6.973, 1.259, 17.862], [7.016, 7.298, 21.842], [9.354, 4.604, 16.505], [8.661, 7.345, 18.29], [1.743, 8.666, 19.944], [1.766, 1.727, 23.657], [3.514, 0.581, 23.232], [1.685, 2.075, 18.488], [8.758, 6.983, 23.668], [8.818, 3.344, 19.997], [5.211, 8.731, 19.934], [8.756, 0.638, 19.677], [3.518, 9.825, 21.65], [7.012, 5.832, 23.238], [8.76, 3.168, 22.136], [5.285, 3.762, 19.706], [3.388, 8.818, 17.887], [10.441, 6.006, 17.856], [7.825, 3.959, 17.769], [7.011, 0.583, 23.236], [8.761, 8.418, 22.133], [1.724, 3.413, 20.054], [1.759, 4.535, 23.609], [8.766, 9.791, 23.601], [5.172, 0.765, 19.608], [8.813, 2.074, 18.162], [1.761, 8.416, 22.133], [2.009, 7.184, 16.285], [8.351, 6.384, 16.477], [2.682, 9.812, 14.575], [5.26, 1.732, 23.663], [5.261, 3.171, 22.136], [5.265, 8.416, 22.134], [1.756, 6.977, 23.663], [7.012, 9.828, 21.652], [10.507, 5.831, 23.239], [6.936, 10.236, 19.482], [1.706, 5.93, 19.7], [1.762, 3.169, 22.133], [3.509, 5.83, 23.24], [0.104, 3.5, 17.968], [8.76, 1.731, 23.663], [7.013, 4.576, 21.654], [10.466, 9.951, 19.547], [5.199, 2.992, 16.121], [2.435, 10.091, 11.895], [6.466, 4.399, 10.375], [4.976, 2.264, 17.887], [3.273, 1.02, 17.872], [3.091, 3.583, 17.924], [7.057, 1.833, 14.982], [8.286, 4.193, 14.547], [3.828, 6.27, 18.351], [3.445, 8.353, 15.529], [4.798, 5.278, 12.354], [2.823, 4.791, 15.571], [6.627, 6.351, 18.652], [0.114, 0.855, 17.954], [6.443, 6.148, 14.676], [5.322, 7.853, 16.147], [0.17, 4.962, 14.907], [0.44, 10.076, 15.566]]}, "run_times": ["melt and quench of 2 cells with the learned potential PET-MAD, 64 runs (161 atoms): 2,143 to 4,355 s each on 4 vCPUs (AMD EPYC, Intel Xeon).", "r²SCAN relaxation, 127 runs (161 atoms): 105 to 1,159 s each on 16 vCPUs (AMD EPYC, Intel Xeon).", "HSE06 single point, 4 runs (161 atoms): 403 to 1,160 s each on 16 vCPUs (AMD EPYC, Intel Xeon)."]}